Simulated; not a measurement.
{"property": "capture of carriers at a defect's level", "host": "anatase TiO₂", "formula": "TiO2", "space_group": "I4_1/amd", "defect": "Co on a site of Ti", "symbol": "Co_Ti", "level": "(0/-1)", "method": "Every value is calculated by DFT, and not measured, in our plane-wave PAW DFT code. Each is under its method's name: the screened hybrid HSE06; DD-r²SCAN, which is r²SCAN with a share of 1/ε∞ = 0.166 of unscreened exact exchange; the middle-range hybrid HISS; or plain r²SCAN, whose gap is too narrow. The cell has 162 sites, on r²SCAN's lattice, with one mean-value k-point and smooth cutoffs centred on 510 eV (HSE06 and HISS) and 540 eV (DD-r²SCAN and r²SCAN). Each charge's start came from a search of many sites, shapes and spins in r²SCAN and HSE06. HSE06 relaxed those starts. To find two states that a downhill path joins, one charge's structure is then given the other charge and relaxed. Each method relaxed both states at those spins, and followed each along the line through the minima, with closed shells kept unpolarised. Lower electronic states were searched for at both minima's structures, and not at the other points. The points take a looser SCF tolerance than the default, which moved a test's energy by under 0.2 meV. Where the carrier leaves its orbital on the defect, the difference of the two curves is extended as a straight line. Levels have Kumagai and Oba's correction (Phys. Rev. B 89, 195205), and count from that method's own band edges. The ions beyond the cell are added, as a second vibration that a point charge displaces, to the relaxation energies, Huang–Rhys factors, light, barriers and cross-sections. Cross-sections follow Alkauskas, Yan and Van de Walle (Phys. Rev. B 90, 075202), on each method's anharmonic curves. All take HSE06's electron–phonon coupling with the bands within 26 meV of the edge, uncorrected for the cell's charge, and a point charge's Sommerfeld factor at HSE06's harmonic mean mass. That analysis is by our own code. There is no spin–orbit coupling, dispersion term, vibrational entropy or narrowing of the gap by vibrations.", "lab_check": {"result": "This kind missed most of the marks that were set before it was compared with measurements. Only its levels passed. The figures are HSE06's, mostly for Si, Ge and GaN, and no gate oxide or silicon nitride was checked.", "levels": "Passed in HSE06 and DD-r²SCAN, and missed in the other two. 55 of 57 were found, and missed by 0.13 eV on average (10% of the gap), and by up to 0.67. DD-r²SCAN's missed by 0.13, HISS's by 0.18 and r²SCAN's by 0.28. Differences within a host missed by 0.14 eV, which is 90% of their mean size, though those over 0.2 eV had the right sign in 93% of pairs. The only three in oxides (Ga₂O₃ and ZnO) were all about 0.4 eV too shallow (34 to 71% of their depth). HSE06's gaps of GaN and AlN are 8% too narrow, and the other hybrids' 5 to 16% too wide. Oxides' gaps may be further off.", "relaxation_energies": "Missed. 20 were too large by 0.17 eV on average (53% of the measured mean), as an offset and not a factor, and the other hybrids' were larger still. In GaN about 0.07 eV of that comes from how the measured ones are defined. Changes within a host were good to 28%, and those over 0.1 eV had the right sign in 96% of pairs. Ten phonon energies were 37% too low, largely as they leave out the ions beyond the cell.", "light": "Missed. All 16 energies were too low, by 0.45 eV on average (17%; DD-r²SCAN's missed by 12% and HISS's by 11%) and by up to 1.3 in ZnO, though changes over 0.2 eV within a host all had the right sign. Ten widths in GaN were within 11% on average, but their order was unreliable.", "cross_sections": "Missed badly. 30 of 44 got a value. The 16 that release under three times their relaxation energy were off by a median factor of 10, and by up to 10⁵. The other 14 were off by a median factor of about 6,000, and by up to 10¹⁰ or more, nearly all too low, as were all 7 at attractive centres.", "barriers": "Missed. The cross-sections' own had a value for only 11, which missed by 0.02 eV on average, or as much as their size. Of the 16 classical barriers on the curves, 8 were under 0.1 eV, and the rest were 0.12 to 2.3 eV. So a high barrier or a small cross-section here doesn't show that the real capture is slow."}, "known_error": "A random sample, of 69 levels of 25 defects, was repeated in HSE06 in a cell about twice as large, at one k-point. In gaps over 2 eV the levels moved by 0.3% of the gap on average, the relaxation energies by 1.5% of their mean and the barriers by 5% of theirs. In narrower gaps those were 1.3%, 7% and 27%, the last mostly in a few cases. Cross-sections typically moved under twofold, but at worst by over 10⁵ (in Ge). By the later, fuller set of those repeats, about one in nine distances between the minima, and one in seven Huang–Rhys factors, moved by 10% or more. Searching 26 crossings in all coordinates changed their barriers by about 20% of their mean, and lowered 5 by over 0.1 eV. In a small cell, VASP's HSE06 repeated 172 sums of the two relaxation energies to 0.3% of their mean in the wider gaps, and to 0.5% in the narrower. In one more it ended in another electronic state, and was 55% higher. A barrier that rests on an extended curve is rough. Searching 47 defects again, with three times the random moves, found a state that was over 0.1 eV lower at 5 of their 154 stable charges (3%), all in oxides.", "definitions": "Q is the mass-weighted distance along the straight line from the higher charge's minimum (x = 0) to the lower's (x = 1). A charge's relaxation energy is its energy at the other's structure above its own minimum. Its phonon energy is from the cell's curvature along Q about that minimum, and its Huang–Rhys factor counts the phonons in its relaxation. A barrier on the curves is the least classical energy at which the two states meet, with the carrier at its band's edge. Tunnelling or a crossing off the line can make a real activation energy far lower, and a repulsive centre's field adds to it. Marcus's is (released − λ)²/4λ, for the mean relaxation energy λ, where the two are within twofold. A capture is inverted if it releases more than the final charge's relaxation energy. Light's energies are vertical ones, between the level and that band's edge. They're given where they lie in the gap and both charges keep the carrier on the defect, and don't show that it glows. A width is at half height, for a Gaussian. It takes one vibration along the line for all those in the cell, and so is narrower than they would give wherever soft and stiff ones both take part. A cross-section is for direct capture by many phonons alone, into one final structure, and is the coefficient over √(3kT/m), with the density-of-states mass. It leaves out capture through excited or hydrogen-like states, other vibrations, Auger capture and light, so a real one can be far larger. The carrier is taken to be in its band, though many oxides trap holes by themselves. A host's atom between the sites, with an empty site beside it, has sometimes just swung aside by about 1 Å, with its bonds whole. A small v is a vacancy.", "notes_with_values_in_HSE06_unless_they_name_another_method": ["In this host HSE06 traps a hole with no defect, about 0.51 eV from its band's edge. So a defect binds one only by as much as its level is deeper than that.", "Some of these results are doubtful; see the notes after them."], "band_gap_eV": {"HSE06": 3.68, "DD-r²SCAN": 3.97, "HISS": 4.47, "r²SCAN": 2.52}, "level_above_valence_band_eV": {"HSE06": 0.9, "DD-r²SCAN": 1.04, "HISS": 1.0, "r²SCAN": 0.87}, "distance_between_the_minima_u½Å": {"HSE06": 2.83, "DD-r²SCAN": 2.72, "HISS": 2.04, "r²SCAN": 2.85}, "longest_move_of_an_atom_Å": {"HSE06": 0.28, "DD-r²SCAN": 0.27, "HISS": 0.19, "r²SCAN": 0.29}, "part_of_each_relaxation_energy_from_ions_beyond_the_cell_eV": 0.24, "states": [{"charge": 0, "net_spin_μB": 3, "structure_in_HSE06": "One Co lies on a 6-fold site of Ti, with 6 O at 1.77 to 1.99 Å.", "relaxation_energy_eV": {"HSE06": 0.97, "DD-r²SCAN": 0.95, "HISS": 0.96, "r²SCAN": 0.9}, "phonon_energy_meV": {"HSE06": 41, "DD-r²SCAN": 41, "HISS": 45, "r²SCAN": 41}, "Huang_Rhys_factor": {"HSE06": 20.0, "DD-r²SCAN": 20.0, "HISS": 18.0, "r²SCAN": 18.0}}, {"charge": -1, "net_spin_μB": 4, "structure_in_HSE06": "One Co lies on a 6-fold site of Ti, with 6 O at 1.89 to 2.09 Å.", "relaxation_energy_eV": {"HSE06": 1.12, "DD-r²SCAN": 1.09, "HISS": 1.22, "r²SCAN": 0.99}, "phonon_energy_meV": {"HSE06": 28, "DD-r²SCAN": 28, "HISS": 42, "r²SCAN": 29}, "Huang_Rhys_factor": {"HSE06": 33.0, "DD-r²SCAN": 33.0, "HISS": 26.0, "r²SCAN": 28.0}}], "electron_capture": {"reaction": "Co_Ti(0) + e⁻ → Co_Ti(-1)", "centre": "neutral", "energy_released_eV": {"HSE06": 2.77, "DD-r²SCAN": 2.93, "HISS": 3.47, "r²SCAN": 1.65}, "Marcus's_barrier_eV": {"HSE06": 0.72, "DD-r²SCAN": 0.89, "HISS": 1.3, "r²SCAN": 0.13}, "emitted_light_eV": {"HSE06": 1.66, "DD-r²SCAN": 1.84, "HISS": 2.25, "r²SCAN": 0.67}, "its_width_at_0_K_eV": {"HSE06": 0.57, "DD-r²SCAN": 0.56, "HISS": 0.64, "r²SCAN": 0.52}, "absorbed_light_that_frees_the_carrier_eV": {"DD-r²SCAN": 3.88, "HISS": 4.43}, "doubts_on_the_cross_section": "The coupling along the line is very weak, as it is where symmetry forbids it, so other vibrations, or a band just past the edge, may carry the capture. With the coupling at Co_Ti(0) instead, HSE06 gives under 1e-24 cm².", "direct_multiphonon_cross_section_at_300_K_cm²": {"HSE06": 1.4e-22, "DD-r²SCAN": 1.1e-23, "HISS": "under 1e-24", "r²SCAN": 3.9e-18}, "in_HSE06": {"coupling_eV_per_u½Å": 0.0021, "coupling_taken_at": "Co_Ti(-1)", "Sommerfeld_factor_at_300_K": 1.0, "coefficient_at_300_K_cm³_per_s": 1.8e-15, "cross_section_cm²": {"150 K": 4.3e-23, "450 K": 6.6e-22}, "its_activation_energy_near_300_K_eV": 0.08}}, "hole_capture": {"reaction": "Co_Ti(-1) + h⁺ → Co_Ti(0)", "centre": "attractive", "energy_released_eV": {"HSE06": 0.9, "DD-r²SCAN": 1.04, "HISS": 1.0, "r²SCAN": 0.87}, "barrier_rests_on_an_extended_curve_in": "DD-r²SCAN, HISS and r²SCAN", "barrier_on_the_curves_eV": {"HSE06": 0.0, "DD-r²SCAN": 0.0, "HISS": 0.0, "r²SCAN": 0.0}, "Marcus's_barrier_eV": {"HSE06": 0.0, "DD-r²SCAN": 0.0, "HISS": 0.0, "r²SCAN": 0.0}, "emitted_light_eV": {"DD-r²SCAN": 0.09}, "absorbed_light_that_frees_the_carrier_eV": {"HSE06": 2.02, "DD-r²SCAN": 2.14, "HISS": 2.22, "r²SCAN": 1.86}, "direct_multiphonon_cross_section_at_300_K_cm²": {"HSE06": 1.3e-14, "DD-r²SCAN": 1.1e-14, "HISS": 5.5e-15, "r²SCAN": 1.4e-14}, "its_range_among_the_hybrids_in_decades": 0.4, "in_HSE06": {"coupling_eV_per_u½Å": 0.011, "coupling_taken_at": "Co_Ti(0)", "Sommerfeld_factor_at_300_K": 4.2, "coefficient_at_300_K_cm³_per_s": 1.2e-07, "cross_section_cm²": {"150 K": 2.9e-14, "450 K": 7.7e-15}, "its_activation_energy_near_300_K_eV": -0.03}}, "agreement_between_methods": {"the_level_lies": {"in the gap's lower half": "HSE06, DD-r²SCAN, HISS and r²SCAN"}, "the_lower_barrier_on_the_curves_is": {"the hole's": "HSE06, DD-r²SCAN, HISS and r²SCAN"}, "the_electron's_capture_is": {"inverted": "HSE06, DD-r²SCAN, HISS and r²SCAN"}, "the_hole's_capture_is": {"not inverted": "HSE06 and r²SCAN", "inverted": "DD-r²SCAN and HISS"}, "range_of_λ_among_the_hybrids_as_percent_of_its_mean": 6}, "atoms_in_HSE06": {"orbital_that_takes_the_carrier": "By Löwdin's projections at x = 0.5 and one k-point, which can make like atoms differ, it has 26% on Co1 (mostly d), 23% on O1 (mostly p), 21% on O2 (mostly p), 5% on O6 (mostly p) and 5% on O5 (mostly p), and 1% on the half of the atoms that is furthest from the defect.", "columns": "atom | place at x = 0, in Å from the defect's middle | move to x = 1, in Å | moments at x = 0 and 1, in μB | Bader charges likewise", "nearest_atoms": ["Co1 | 0.00 0.00 0.00 | 0.07 0.00 -0.04 | 2.45 3.19 | 1.87 1.85", "O1 | 0.00 0.00 1.77 | 0.01 0.00 0.28 | 0.13 0.09 | -1.05 -1.19", "O2 | 0.00 0.00 -1.77 | -0.01 0.00 -0.22 | 0.13 0.16 | -1.05 -1.20", "O3 | -1.95 0.00 0.40 | 0.06 0.00 0.03 | 0.04 0.08 | -1.15 -1.19", "O4 | 1.95 0.00 0.40 | -0.06 0.00 0.04 | 0.04 0.16 | -1.15 -1.20", "O5 | 0.00 1.95 -0.40 | -0.01 -0.01 -0.04 | 0.04 0.08 | -1.15 -1.19", "O6 | 0.00 -1.95 -0.40 | -0.01 0.01 -0.04 | 0.04 0.08 | -1.15 -1.19", "Ti1 | -1.97 0.01 2.33 | 0.13 -0.01 0.04 | 0.01 0.01 | 2.44 2.45", "Ti2 | 1.97 0.00 2.33 | -0.12 0.00 0.07 | 0.01 0.01 | 2.44 2.45", "Ti3 | 0.00 -1.97 -2.33 | -0.01 0.09 -0.05 | 0.01 0.01 | 2.44 2.45", "O7 | 3.80 -0.01 1.99 | -0.01 0.01 -0.02 | 0.00 0.00 | -1.22 -1.23"]}, "curves_in_HSE06": {"columns": "x | Q in u½Å | the cell's energy in eV above its own minimum, of Co_Ti(0) | of Co_Ti(-1). Brackets mark a point that the curve leaves out, as one charge's electrons are changing their state there or before it, and a dash one that wasn't obtained.", "points": ["-0.98 | -2.76 | 2.654 | (5.614)", "-0.77 | -2.17 | 1.446 | 4.216", "-0.55 | -1.55 | 0.642 | 2.853", "-0.33 | -0.94 | 0.208 | 1.876", "0.00 | 0.00 | 0.000 | 0.871", "0.25 | 0.71 | 0.086 | 0.415", "0.50 | 1.42 | 0.234 | 0.151", "0.75 | 2.12 | 0.435 | 0.036", "1.00 | 2.83 | 0.723 | 0.000", "1.53 | 4.34 | (1.163) | 0.284", "1.76 | 4.99 | – | 0.606", "2.14 | 6.06 | – | 1.409", "2.52 | 7.15 | – | 2.611"]}, "host_crystal": {"primitive_cell_Å": ["-3.7775 0.0000 0.0000", "0.0000 -3.7775 0.0000", "1.8888 1.8888 4.7904"], "supercell_matrix": [[2, -1, 2], [1, -2, -2], [4, 1, 1]], "nearest_image_Å": 12.8, "means_over_directions_in_r²SCAN": {"optical_permittivity": 6.02, "static_permittivity": 47.8, "mean_longitudinal_optical_phonon_meV": 100}, "masses_of_one_band_and_valley_in_HSE06": {"electron": {"density_of_states": 0.86, "harmonic_mean": 0.61}, "hole": {"density_of_states": 1.5, "harmonic_mean": 1.4}}}, "notes_on_the_results": {"notes_with_values_in_HSE06_unless_they_name_another_method": ["This Co_Ti(0) lies 0.11 eV above the lowest that was found at that charge, which has a net spin of 1 μB against this one's 3. The level between the two charges' lowest states is at 1.01 eV from the valence band's edge.", "The search for starts, in HSE06 or r²SCAN, met a state well under its own lowest Co_Ti(0), at this charge or another, in which the host had rearranged further or another defect had formed. That state wasn't taken as a start.", "At the other charge's structure Co_Ti(0) has a lower electronic state than the one whose values are given: by 0.07 eV in HSE06 (net spin 5 μB), 0.17 eV in DD-r²SCAN (net spin 5 μB) and 0.16 eV in r²SCAN (net spin 5 μB).", "At the other charge's structure Co_Ti(-1) has a lower electronic state than the one whose values are given: by 0.08 eV in r²SCAN (net spin 2 μB).", "One carrier changes the net spin by only 1 μB, so no single capture joins the two charges' lowest states.", "In HISS the curves leave out one or more points at or between the minima, from where the energy or slope breaks from their trend, so barriers beyond that are less sure.", "In r²SCAN the carrier changes its orbital on the defect between the minima. The curves keep to one orbital, so barriers beyond that change are less sure.", "With no defect, this host traps two holes in HSE06 as an O–O bond, and this level is little deeper than that, if at all. "]}, "run_times": ["HSE06 relaxation and search for lower electronic states in our DFT code, 4 runs (162 atoms): 54 to 100 s each on one H100.", "HSE06 in our DFT code: both charges' relaxations, the points of both curves, and the searches for lower electronic states (162 atoms): 434 s on one H100.", "HSE06 relaxation of the perfect supercell, and band edges in the primitive cell, in our DFT code (162 atoms): 15 s on one H100.", "HSE06 electron–phonon couplings with the band edges in our DFT code (162 atoms): 279 s on one H100.", "DD-r²SCAN in our DFT code: both charges' relaxations, the points of both curves, and the searches for lower electronic states (162 atoms): 475 s on one H100.", "DD-r²SCAN relaxation of the perfect supercell, and band edges in the primitive cell, in our DFT code (162 atoms): 18 s on one H100.", "HISS in our DFT code: both charges' relaxations, the points of both curves, and the searches for lower electronic states (162 atoms): 573 s on one H100.", "HISS relaxation of the perfect supercell, and band edges in the primitive cell, in our DFT code (162 atoms): 43 s on one H100.", "r²SCAN in our DFT code: both charges' relaxations, the points of both curves, and the searches for lower electronic states (162 atoms): 2,318 s on 32 vCPUs (AMD EPYC 9755).", "r²SCAN relaxation of the perfect supercell, and band edges in the primitive cell, in our DFT code (162 atoms): 27 s on 32 vCPUs (AMD EPYC 9755)."]}